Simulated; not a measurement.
{"formula": "BaCaCuF6", "space_group": "Imma", "property": "magnetic ground state among collinear orders", "method": {"name": "r²SCAN", "program": "dft", "known_error": "On insulators without a U in our tests, it told rightly whether a magnet has a net moment or is an antiferromagnet in 124 of 135, missed measured ordered moments by 0.4 μB on average, and gave an order to 9 of 22 that really have none. Its competing phases and elements may have used any of our builds. Put on one zero, their energies agreed within 0.13 meV per atom in nine of ten, but about one magnetic run in fifty ended in another state."}, "notes": ["The moments are spins alone, and a site's is that within a sphere whose radius is about 0.4 of its atom's shortest bond.", "A label such as F3 counts that element's sites, in the structure's order."], "caution": "Some of these results are doubtful; see the notes after them.", "values": {"magnetic_order": "antiferromagnetic", "kind_of_order_is_decided_in_this_method": true, "net_moment_μB_per_formula_unit": 0.0, "site_moments_μB": {"Cu": [0.78, -0.78], "F3": [0.05, -0.05]}, "list_of_orders": [{"order": "the ground state's order (spins opposed in all of the Cu–Cu pairs at 3.68 Å, all at 6.15 Å and none at 7.21 Å)", "energy_meV_per_magnetic_atom": -1.9}, {"order": "spins opposed in none of the Cu–Cu pairs at 3.68 Å, all at 6.15 Å and none at 7.21 Å", "energy_meV_per_magnetic_atom": -1.8}, {"order": "spins opposed in none of the Cu–Cu pairs at 3.68 Å, half at 6.15 Å and all at 7.21 Å", "energy_meV_per_magnetic_atom": -1.0}, {"order": "spins opposed in half of the Cu–Cu pairs at 3.68 Å, half at 6.15 Å and all at 7.21 Å", "energy_meV_per_magnetic_atom": -1.0}, {"order": "parallel spins", "energy_meV_per_magnetic_atom": 0}]}, "structure": {"cell": {"a": 7.209, "b": 7.352, "c": 9.963}, "sites": [["Ba", "4e", 0, 0.25, 0.664], ["Ca", "4c", 0.25, 0.25, 0.25], ["Cu", "4a", 0, 0, 0], ["F", "4e", 0, 0.25, 0.1148], ["F", "4e", 0, 0.25, 0.3924], ["F", "16j", 0.1893, 0.0507, 0.868]], "relaxed_in": "r²SCAN", "starting_structure": "a calculated one from the Alexandria database"}, "ground_state": {"method": "r²SCAN", "program": "dft", "energy_above_hull_meV_per_atom": 69}, "notes_on_the_results": {"notes": ["By their coarse meshes of k-points, the list's energies can be several meV off.", "Spins are opposed in all of the Cu–Cu pairs at 3.68 Å. The spins form alternating (011) layers, 3.0 Å apart.", "This is the lowest state found from ten collinear starts. The list's distances and energies, per Cu, are from rougher runs with fewer k-points, on the structure relaxed from parallel spins. With the full k-points, and relaxed only where that promised a gain, this state lies 1.9 meV per Cu below parallel spins. Relaxing this order promised next to no gain, so its structure is the one to which the parallel start relaxed. The list leaves out further states, from −1.0 up.", "Without a U, the gap in r²SCAN of a compound with moments on an open d shell can be several times too narrow."]}}